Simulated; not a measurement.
{"formula": "V5Mo", "space_group": "C2/m", "property": "magnetic moments under pressure", "method": {"name": "r²SCAN, from cells of slightly less and more volume with the shape and atoms relaxed, at 0 K", "program": "dft", "known_error": "In our tests of r²SCAN on three strongly magnetic metals, the net moment's fall with pressure was within 12% of the measured one in two of them, but three times too small in YFe₂, and in 29 crystals whose d ln m/d ln V was 1 or more, another meta-GGA found no magnetic order in half, and typically differed by a factor of two in the rest."}, "caution": "The crystal's structure or ground state is in some doubt; see the notes after the results.", "structure": {"cell": {"a": 9.078, "b": 4.224, "c": 5.341, "beta": 126.08}, "sites": [["V", "2a", 0, 0, 0], ["V", "4i", 0.3316, 0, 0.6764], ["V", "4i", 0.3352, 0, 0.1754], ["Mo", "2c", 0, 0, 0.5]], "relaxed_in": "r²SCAN", "starting_structure": "a calculated one from the Alexandria database"}, "values": {"log_moment_slope_with_log_volume": 10.1, "hydrostatic_bulk_modulus_GPa": 155}, "ground_state": {"method": "r²SCAN", "program": "dft", "energy_above_hull_meV_per_atom": 3, "magnetic_order": "antiferromagnetic"}, "notes_on_the_results": {"notes": ["With 2% less and more volume (steps of 0.02 in ln V), and the shape and atoms relaxed, in the same magnetic order, the pressure changes by +3.16 and −3.05 GPa, which is a bulk modulus of 155 GPa. Each 1% of volume changes a by 0.33%, b by 0.27% and c by 0.48%, and the angles too.", "The integral of the spin density's size, which is 0.61 μB per atom, changes by −22.66% when squeezed and by +17.91% when stretched, so d ln m/d ln V is 10.14.", "The remaining notes are on the crystal's structure and ground state.", "DFT often gives a metal weak moments that the real one lacks, so this one's may not be real."]}, "run_times": {"this_property": ["r²SCAN relaxation in a fixed cell, 11 runs (6 atoms, 1,152 k-points, spin-polarised): from 18 s (1 step) to 98 s (3 steps) on 16 vCPUs, summing to 8.9 min."]}}